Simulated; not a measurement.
{"title": "SiCl₂(g) → SiCl₂*, at an atom of a step's edge and a top atom bonded to it (bare C and bare Si) on otherwise H-covered 4H-SiC(0001) with bilayer steps", "sort": "addition to dangling bonds", "process": "epitaxy on 4H-SiC from the vapour, or its doping, pretreatment or contamination", "equation": "SiCl₂(g) → SiCl₂*", "surface": "H-covered 4H-SiC(0001) with bilayer steps: the face that ends in Si, with a strip of the top bilayer, four zigzag chains wide, that runs along ⟨11-20⟩ and repeats every eight. The slab is two atomic layers thinner between the strips. The site is at the edge that ends in atoms with one dangling bond each. At the other edge, a top atom of Si is bonded to the lower terrace, and one of C bears two H. The terraces are far narrower than an off-axis wafer's, and only one of the polytype's two sorts of bilayer is on top. Each dangling bond bears H, except at the reacting site. The site is an atom of a step's edge and a top atom bonded to it (C and Si), which are bare. What it costs to uncover a site isn't counted. In the equation, * marks a group on the surface.", "molecules": ["dichlorosilylene"], "series": [{"series": "addition to dangling bonds, as the site changes (reaction: SiCl₂(g) → SiCl₂*; crystal: 4H-SiC; face: (0001) with bilayer steps; cover of the other sites: H)", "what_changes": "the site", "here": "at an atom of a step's edge and a top atom bonded to it (bare C and bare Si)"}, {"series": "addition to dangling bonds, as the reaction changes (crystal: 4H-SiC; face: (0001) with bilayer steps; cover of the other sites: H; at an atom of a step's edge and a top atom bonded to it (bare C and bare Si))", "what_changes": "the reaction", "here": "SiCl₂(g) → SiCl₂*"}, {"series": "addition to dangling bonds, as the face changes (reaction: SiCl₂(g) → SiCl₂*; crystal: 4H-SiC; cover of the other sites: H; site: an atom of a step's edge and a top atom bonded to it)", "what_changes": "the face", "here": "(0001) with bilayer steps, at an atom of a step's edge and a top atom bonded to it (bare C and bare Si)"}], "method": {"slab": "The slab has 6 atomic layers, and was built at the bulk's r²SCAN+rVV10 lattice constants. Its lowest two layers are held, as is the underside's ending of H. The top's reconstruction and cover were chosen, and weren't tested against others. For this record DFT relaxed all but the 96 held atoms of the slab's 222 (Si₈₀C₈₀H₆₂), in a periodic cell of 12.30 by 21.30 Å at 90° (2.62 nm²) that is 25 Å high.", "dft": "Plane-wave PAW DFT in our DFT code, with a cutoff of 510 eV (around which the plane waves fade out), the single k-point (0.25, 0.25), Gaussian smearing of 0.02 eV and a dipole correction. Each gas is one molecule in a box, at the same cutoff. Structures were converged on r²SCAN+rVV10's own forces, to 0.03 eV/Å unless a doubt says otherwise, by our optimiser, in which a learned potential only chooses the next point. Each energy is then a single point with a search for lower electronic states, magnetic ones included. The values in HSE06-D3(BJ), rev-vdW-DF2, RPBE and ωB97M-V are such single points on r²SCAN+rVV10's structures, and not those methods' own minima or saddles. RPBE has no dispersion term, so can put a state that dispersion binds, as it does a large adsorbed molecule, far too high.", "search": "Paths were searched with the potential PET-MAD (PET-MAD-S 1.6, learned from r²SCAN without spin), with D3(BJ) added. From 1 choice of reacting atoms it relaxed 97 poses with the bonds half made, tried to climb from 5 of them to saddles, and drove the bonds from 10 other starts, and found 10 paths, repeats included. One of the lowest paths was then tried in DFT. A lower path, or another reaction altogether, may exist. Any barrier between the gas and the path's start wasn't searched for in DFT.", "zero_point_terms": "They are harmonic, from the vibrations of 13 atoms at and around the reacting bonds, with all the others held. Each is for r²SCAN+rVV10's own states, and needn't suit a method whose value is between others.", "warnings": "The optimiser's points go through the program's interface for dynamics, which can warn of a trajectory's energy whenever the search jumps to an unrelated structure. A real change of electronic state at a given structure shows against its single point, and is then listed as a doubt."}, "known_errors": ["This sort of step missed our check against measurements. Against the measured activation energy of acetylene's sticking on Si(001), with zero-point terms added and the lowest of our mechanisms, r²SCAN+rVV10 was 0.50 eV too low (311% of its size). On the same structures the error was 0.48 eV (302%) in HSE06-D3(BJ), 0.41 eV (255%) in rev-vdW-DF2, 0.01 eV (6%) in RPBE. An apparent activation energy of sticking is only a rough measure of the saddle's energy from the gas.", "In 94 random steps of this kind, a second search with two to four times the tries found a path more than 0.1 eV lower, or one with no barrier, in 6, where barriers averaged 1.0 eV. Six slower ones hadn't ended, and neither search can find a mechanism that wasn't among its routes.", "On our structures, mostly of non-metals, VASP's single points repeated 133 of r²SCAN+rVV10's barriers to 0.008 eV on average (1% of their mean size), and 159 reaction energies to 0.012 eV (1%). A finer k-mesh moved such values by under 0.01 eV on average (under 1%), and by 0.17 eV at most.", "Energies are electronic ones, extrapolated to no smearing, with no zero-point, thermal or entropy terms and no spin–orbit coupling. They hold for this slab and coverage, and the slab's size wasn't varied for this case."], "reacting_bonds": {"site_and_mechanism": "the Si atom bridges the two sites", "bonds_to_form": ["Si223–C30", "Si223–Si15"]}, "outcome": "No barrier was found along this path. DFT followed it downhill to the reacted state. It starts 0.28 eV below the reactants apart, with the gas's nearest atom 3.2 Å from one of the surface's.", "values": [{"quantity": "barrier from the path's start to its end", "definition": "No saddle was found, in r²SCAN+rVV10. The other methods didn't test that.", "eV": {"r²SCAN+rVV10": 0.0}}, {"quantity": "reaction energy", "definition": "The energy of the path's end less that of the reactants apart. It's negative where the step releases energy. The product is the minimum in which this path ends, and may not be the lowest.", "eV": {"r²SCAN+rVV10": -2.33, "HSE06-D3(BJ)": -2.52, "rev-vdW-DF2": -1.99, "RPBE": -1.25, "ωB97M-V": -2.11}, "agreement": "The slab's 4 methods with dispersion agree on the sign, and span 0.53 eV, or 23% of r²SCAN+rVV10's value. RPBE, without dispersion, has the same sign as r²SCAN+rVV10.", "zero_point_term_to_add_eV": {"r²SCAN+rVV10": 0.07}}], "states": {"about": "All of these are r²SCAN+rVV10's, unless a key names another method. An atom's number is its place in the cell, and a bonded neighbour is any atom within about 1.3 times the sum of the covalent radii, which at a saddle can be a mere contact. Energies count from the surface before the step, with any arriving gas far away. Stiff vibrations are the harmonic ones above 1300 cm⁻¹, of the atoms around the reacting bonds alone. Bader's charges are left out where their basins were doubtful, and on a slab with covalent bonds between like atoms, where their signs can mislead. Löwdin's are on another scale, and are too positive by the electrons that their orbitals miss, as their mean shows. A slab's gap and edges are those of the whole thin slab at its k-points, surface states and underside included, so they aren't the material's own. Those points omit Γ, so they can overstate even the slab's gap, and serve only to compare states. Where a molecule has no bound empty level, its LUMO is a state of its box. The dipole is the whole cell's, and is positive where its positive end is on top.", "in_order": [{"state": "the surface before the step", "is": "a minimum", "stiff_vibrations_per_cm": [2166, 3039], "bonded_neighbours_Å": {"Si15": "C30 1.73, C31 1.83, C27 1.84", "C30": "Si15 1.73, Si14 1.83, Si46 1.84"}, "loewdin_charges_e": {"Si15": 1.16, "C30": -1.04, "mean of all atoms": 0.04}, "gap_eV": {"r²SCAN+rVV10": 2.05, "HSE06-D3(BJ)": 2.69}, "band_edges_from_the_vacuum_eV": {"r²SCAN+rVV10": {"highest_filled": -5.47, "lowest_empty": -3.43}, "HSE06-D3(BJ)": {"highest_filled": -5.84, "lowest_empty": -3.14}}, "dipole_e_Å": -2.35}, {"state": "the arriving gas", "is": "a molecule of SiCl₂", "bonded_neighbours_Å": {"Si223": "Cl224 2.08, Cl225 2.08"}, "loewdin_charges_e": {"Si223": 0.6, "mean of all atoms": 0.06}, "homo_lumo_gap_eV": {"r²SCAN+rVV10": 3.3, "HSE06-D3(BJ)": 4.12}}, {"state": "the path's start", "is": "no minimum, but the point from which DFT's free relaxation began, as the potential's search placed it", "energy_eV": -0.28, "lengths_Å": {"Si223–C30": 3.91, "Si223–Si15": 3.98}}, {"state": "the path's end", "is": "a minimum", "energy_eV": -2.33, "lengths_Å": {"Si223–C30": 1.9, "Si223–Si15": 2.26}, "stiff_vibrations_per_cm": [2219, 3033], "bonded_neighbours_Å": {"Si15": "C27 1.87, C31 1.87, C30 1.91, Si223 2.26", "C30": "Si46 1.89, Si14 1.90, Si223 1.90, Si15 1.91", "Si223": "C30 1.90, Cl225 2.06, Cl224 2.07, Si15 2.26"}, "loewdin_charges_e": {"Si15": 0.8, "C30": -0.99, "Si223": 0.86, "mean of all atoms": 0.04}, "gap_eV": {"r²SCAN+rVV10": 3.26, "HSE06-D3(BJ)": 3.88}, "dipole_e_Å": -2.54}]}, "structures": {"about": "Positions in Å of the reacting groups and the atoms that hold them, with the vacuum along +z. The slab is periodic in its plane, so two bonded atoms may be printed a cell apart. The minima and saddles are r²SCAN+rVV10's.", "the path's start": "Si14 3.11 8.79 12.74; Si15 6.09 8.81 12.44; C27 6.16 6.99 12.17; C30 4.60 9.65 12.12; C31 7.69 9.64 12.12; Si46 4.61 9.77 10.28; Si223 5.17 10.62 15.86; Cl224 6.10 11.53 17.49; Cl225 3.45 11.77 15.70", "the path's end": "Si14 3.07 8.72 12.72; Si15 6.16 8.76 12.73; C27 6.16 6.97 12.17; C30 4.60 9.70 12.16; C31 7.71 9.61 12.10; Si46 4.60 9.79 10.28; Si223 5.12 10.43 13.84; Cl224 6.35 12.08 14.13; Cl225 3.61 10.91 15.16"}, "run_times": ["relaxations with the learned potential PET-MAD and D3(BJ) (222 atoms): 56 s on 8 vCPUs (AMD EPYC).", "search for the step's paths with the learned potential PET-MAD and D3(BJ) (225 atoms): 3,756 s on 16 vCPUs (AMD EPYC).", "r²SCAN+rVV10 relaxation in our DFT code, with the learned potential PET-MAD choosing the steps, 2 runs (222 to 225 atoms): 106 to 361 s each on 16 vCPUs (AMD EPYC).", "r²SCAN+rVV10 single point in our DFT code, with a search for lower electronic states, 4 runs (222 to 225 atoms): 154 to 331 s each on 16 vCPUs (AMD EPYC).", "r²SCAN+rVV10 relaxation of a molecule in our DFT code, with the learned potential PET-MAD choosing the steps (3 atoms): 15 s on 8 vCPUs (AMD EPYC).", "r²SCAN+rVV10 single point of a molecule in our DFT code, with a search for lower electronic states (3 atoms): 24 s on 8 vCPUs (AMD EPYC).", "r²SCAN+rVV10 search for saddles and their ends in our DFT code, with the learned potential PET-MAD choosing the steps (225 atoms): 639 s on 16 vCPUs (Intel Xeon).", "rev-vdW-DF2 single point of a molecule in our DFT code, with a search for lower electronic states (3 atoms): 11 s on 8 vCPUs (AMD EPYC).", "RPBE single point of a molecule in our DFT code, with a search for lower electronic states (3 atoms): 6 s on 8 vCPUs (AMD EPYC).", "HSE06-D3(BJ) single point of a molecule in our DFT code, with a search for lower electronic states (3 atoms): 16 s on 8 vCPUs (AMD EPYC).", "ωB97M-V single point of a molecule in our DFT code, with a search for lower electronic states (3 atoms): 31 s on 8 vCPUs (AMD EPYC).", "rev-vdW-DF2 single point in our DFT code, with a search for lower electronic states, 2 runs (222 to 225 atoms): 166 to 222 s each on 16 vCPUs (AMD EPYC, Intel Xeon).", "RPBE single point in our DFT code, with a search for lower electronic states, 2 runs (222 to 225 atoms): 123 to 131 s each on 16 vCPUs (AMD EPYC).", "HSE06-D3(BJ) single point in our DFT code, with a search for lower electronic states, 2 runs (222 to 225 atoms): 24 s each on one H200.", "ωB97M-V single point in our DFT code, with a search for lower electronic states, 2 runs (222 to 225 atoms): 89 to 98 s each on one H200.", "r²SCAN+rVV10 force constants by finite differences in our DFT code, 2 runs (222 to 225 atoms): 1,311 to 1,994 s each on 16 vCPUs (AMD EPYC).", "r²SCAN+rVV10 force constants by finite differences in our DFT code (3 atoms): 42 s on 8 vCPUs (AMD EPYC)."]}